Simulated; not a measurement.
{"formula": "TlGaNpBr6", "space_group": "P4_2nm", "property": "Mössbauer parameters", "of": {"nucleus": "237Np"}, "method": {"name": "r²SCAN", "program": "dft", "known_error": "In our tests its isomer shifts missed 6 measured ones by 6 mm/s on average, of a range of 92."}, "notes": ["The parameters are for atoms at rest. They are calculated with harder PAW data than usual. Velocities are for the γ ray of 59.54 keV. They are calculated without the U, on the structure and in the magnetic order that r²SCAN+U gave. The coupling is eQVzz, for the ground level's tabulated quadrupole moment Q of +3886 mb (Stone, IAEA, INDC(NDS)-0833, 2021).", "The isomer shift is against NpAl₂, from the density at the nucleus by a straight line that is fitted to the measured shifts of 6 sites. So few sites, of which only one is in a metal, make the known error itself unsure. The one of Np(VI) was missed by 16 mm/s when it was left out of the fit. We haven't compared this nucleus's calculated couplings with measured ones.", "Spin–orbit coupling is left out, which can move the gradients at and beside Tl and Np. In our tests it moved some heavy elements' by next to nothing, and Bi's in Bi₂Se₃ by over half.", "The gradients are those of the magnetic state, whose order, uneven filling of the orbitals or slight distortion can give a site a gradient or an asymmetry that the structure's symmetry forbids.", "The remaining notes are on the crystal's structure and ground state.", "The ground state's moments on neptunium are the spins alone, without the orbital moments that spin–orbit coupling brings. The real moments on neptunium, and their order, may be quite different, or they may vanish.", "r²SCAN+U can choose the wrong magnetic order, or give one to a crystal that really has none."], "caution": "The crystal's structure or ground state is in some doubt; see the notes after the results.", "values": {"sites": {"Np": {"isomer_shift_mm_per_s": 0, "quadrupole_coupling_mm_per_s": null}}}, "structure": {"cell": {"a": 7.299, "c": 13.356}, "sites": [["Tl", "2a", 0, 0, 0], ["Ga", "2a", 0, 0, 0.3342], ["Np", "2a", 0, 0, 0.6616], ["Br", "4c", 0.1792, 0.1792, 0.5037], ["Br", "4c", 0.1932, 0.1932, 0.8067], ["Br", "4c", 0.2332, 0.2332, 0.168]], "relaxed_in": "r²SCAN+U (U = 1 eV on Np)", "starting_structure": "a calculated one from the Alexandria database"}, "ground_state": {"method": "r²SCAN+U", "program": "dft", "energy_above_hull_meV_per_atom": 180, "magnetic_order": "antiferromagnetic"}, "notes_on_the_results": {"notes": ["At Np the calculation gives a quadrupole coupling eQVzz of +12.01 mm/s, from Vzz = +6.14 at right angles to c and η = 0.26, with Vzz in 10²¹ V/m².", "No quadrupole coupling is given as a value, since the f shell may be partly filled, and this calculation can't be relied on for which of its orbitals are filled.", "No hyperfine field is given, since at Np it usually comes mostly from the 5f electrons' orbital moment, which needs spin–orbit coupling.", "The remaining notes are on the crystal's structure and ground state.", "The spins lie 7.3 Å or more apart and hardly couple, so they would be paramagnetic at all but the lowest temperatures.", "The electrons with a U may settle in several states, and this is the lowest that a search found in this cell."]}, "run_times": {"this_property": ["r²SCAN single point, 2 runs (36 atoms, spin-polarised): 86 s (9 k-points) and 3.2 min (32 k-points) on 16 vCPUs (Intel Xeon).", "r²SCAN single point with electric field gradients (36 atoms, 32 k-points, spin-polarised, 800 eV cutoff): 13 min on 32 vCPUs (Intel Xeon).", "Together these used 8.0 vCPU-hours."]}}